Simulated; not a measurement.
{"material": "amorphous SiO₂/largely crystalline HfO₂ with an oxide layer of 50% C and 50% Y", "family": "dipole layers between amorphous silica and largely crystalline hafnia", "design": {"dopant": "Y", "codopant": "C", "share": 50}, "added_cations_1e14_per_cm2": {"C": 3.63, "Y": 3.63}, "method": "Learned potentials made this structure. NEP89 quenched the two films, and PET-MAD relaxed them, and then, with every mass set to 25 u, melted the middle of the stack at 5000 K, held it at 3200 K for 4.5 ps, cooled it to 1400 K in 9 ps and then to 100 K, and relaxed it. r²SCAN at 500 eV (PAW, Γ point, dipole correction) then relaxed it for up to 12 steps, towards 0.12 eV/Å. Atoms tagged 0 stayed where the potentials put them, and those tagged 2 moved as one body. The undoped stacks' and crystalline oxides' values were calculated beforehand in the DFT code, with the same PAW files. A threshold shift is the vacuum step of a blank, which is the same stack with a layer of HfO₂, less this stack's. In trials with C alone, no chain of bonds joined the silica to the hafnia in 12 of 16 cells. The shift of such a cell is that of two separate faces with the oxide between them, and not of a bonded gate stack. About half of the carbon was free CO₂.", "check_against_measurements": "This method missed its check: for six elements, differences between mean shifts were 0.32 V off, where 0.25 was allowed and predicting no change gives 0.44. That supports a large change's direction, and not its size. The other quantities are unchecked. No measured shift was compared for C. Measured with Y alone, in other stacks: −0.14 V for 0.1 nm of its oxide, and −0.22 V for 0.7 nm (Zheng et al., IEEE Transactions on Electron Devices, 2022).", "limits": "There is no silicon channel, gate metal or fixed charge, and the layer was put at the interface by hand. The potentials have no explicit long-range electrostatics. PET-MAD's energies favour large dipoles more than r²SCAN's do, so it probably exaggerates differences between layers. The slab's free faces can set its gap. The melt's height is fixed by an assumed volume for each oxide, which the added thickness mostly repeats.", "note": "This is one small glass. Its step scatters from glass to glass by 0.6 to 1.2 V, depending on the layer, so only the mean of many is a prediction. A state's shares are as the DFT code divides it among the atoms, and another division would give other shares.", "zero_of_the_shifts": "The blank only adds HfO₂ to HfO₂, which should shift nothing, yet its vacuum step lies 0.26 ± 0.05 V from that of the stack with no layer, for an unknown cause. So the zero of these shifts is unsure by about that much, and those from the blank were mostly more negative than the measured ones.", "threshold_shift_of_all_cells_V": {"mean": -0.481, "standard_error": 0.088, "cells": 124, "mean_from_the_stack_with_no_layer": -0.215}, "r2SCAN": {"vacuum_step_hafnia_less_silica_eV": -1.684, "slab_gap_eV": 4.389, "highest_filled_state_shares": {"O": 0.96, "Si": 0.03, "Hf": 0.0, "C": 0.0, "Y": 0.01}, "lowest_empty_state_shares": {"O": 0.47, "Si": 0.0, "Hf": 0.3, "C": 0.02, "Y": 0.2}, "threshold_shift_V": -0.092, "largest_force_left_eV_per_angstrom": 0.327, "dopants": {"C": {"effective_coordination_number": 2.48, "oxygen_bond_angstrom": 1.222, "share_of_its_oxygens_on_Si": 0.0, "share_of_its_oxygens_on_Hf": 0.5}, "Y": {"effective_coordination_number": 5.38, "oxygen_bond_angstrom": 2.31, "share_of_its_oxygens_on_Si": 0.19, "share_of_its_oxygens_on_Hf": 0.76}}, "Si_O_Si_bridges": 44, "oxygens_on_one_Si": 8, "O_O_bonds": 0}, "structure_from_the_learned_potentials": {"cell_angstrom": [10.5, 10.5, 30.0], "elements": "O O Si O Si Si Si O O O O Si O O O O O O O Si O Si O Si O Si Si O O Si O Si O O O O O Si O O Si O Si Si O O Si O O O O Si Si O O O Si O Si O O O O O O O O Si O Si Si O O O O O Hf O O Hf Hf Hf O O Hf O O O O O Hf O O Hf Hf Hf Hf O O O O O Hf O Hf O O O Hf O O O O O O O Hf Hf Hf Hf Hf O Hf Hf O O O O O O Hf O O Hf O O O Hf O O Hf O O O O O O O C O O O O O Y O Y O C Y O O C Y O C", "tags": "1010111001001001011010101001001001000011101110100000010011100111011000101121211111112112222112121211112112212112222211111121211111112111122111111111111111111111111111", "positions_angstrom": [[3.702, 1.379, 9.912], [4.858, 1.587, 7.541], [5.127, 7.048, 9.368], [4.294, 5.002, 6.619], [0.234, 2.467, 11.475], [3.068, 1.28, 11.406], [1.486, 9.336, 16.884], [9.667, 4.363, 6.024], [8.791, 8.791, 8.167], [1.456, 1.478, 11.179], [9.619, 6.216, 7.687], [8.195, 3.984, 6.644], [4.468, 6.422, 10.677], [8.882, 0.385, 5.072], [7.023, 5.058, 6.288], [10.186, 3.247, 10.15], [2.601, 3.229, 5.808], [3.408, 10.255, 11.837], [7.748, 2.408, 10.412], [2.325, 1.642, 5.909], [3.286, 7.793, 12.614], [7.65, 1.052, 5.918], [4.397, 9.654, 14.197], [9.894, 7.629, 8.423], [5.68, 8.738, 12.236], [5.708, 5.776, 6.876], [1.197, 8.036, 6.148], [10.106, 6.074, 12.374], [0.794, 8.129, 7.745], [0.125, 5.529, 6.593], [6.167, 8.26, 9.764], [8.999, 10.402, 8.173], [2.305, 1.253, 7.512], [1.08, 7.878, 16.248], [0.942, 1.291, 5.166], [7.701, 0.554, 7.47], [5.988, 5.991, 8.464], [3.509, 1.893, 8.418], [7.47, 10.241, 11.217], [7.981, 7.577, 11.59], [3.608, 6.3, 12.047], [0.524, 9.231, 5.295], [6.862, 8.704, 11.174], [4.183, 9.14, 12.711], [0.609, 3.609, 12.578], [8.339, 3.732, 8.241], [0.955, 5.216, 12.719], [3.242, 3.494, 8.428], [4.696, 9.592, 6.984], [5.389, 7.23, 6.214], [7.774, 2.646, 5.865], [4.857, 0.524, 6.283], [4.173, 8.086, 6.892], [8.414, 5.121, 10.553], [3.883, 7.493, 8.386], [3.593, 0.827, 5.3], [8.638, 3.673, 9.817], [0.294, 10.459, 16.546], [9.116, 6.493, 11.132], [1.544, 5.079, 7.253], [6.196, 0.616, 5.385], [9.51, 1.475, 12.004], [4.366, 5.393, 13.113], [9.993, 7.264, 9.999], [0.556, 6.672, 5.527], [9.328, 0.447, 9.632], [2.14, 5.628, 11.694], [10.387, 0.167, 5.652], [2.803, 8.039, 6.031], [2.924, 4.26, 7.023], [8.436, 0.99, 10.862], [10.269, 0.291, 7.263], [4.919, 2.677, 21.639], [8.383, 1.019, 22.13], [6.001, 4.468, 23.104], [5.099, 8.364, 18.144], [1.726, 6.214, 24.081], [4.993, 6.209, 21.582], [5.249, 4.013, 18.297], [1.891, 6.212, 20.142], [6.728, 2.698, 18.399], [9.138, 5.405, 16.97], [6.964, 2.634, 16.277], [8.421, 8.098, 22.07], [9.411, 0.965, 23.858], [3.823, 7.135, 16.022], [8.058, 8.749, 18.312], [5.999, 0.967, 23.111], [8.197, 2.715, 24.205], [3.056, 7.966, 24.042], [6.889, 6.22, 22.486], [0.932, 1.143, 14.066], [3.604, 4.569, 16.362], [1.726, 9.711, 24.084], [4.0, 7.954, 22.216], [6.89, 2.716, 22.486], [1.613, 2.856, 20.292], [8.195, 6.21, 24.201], [7.745, 6.213, 20.563], [7.237, 9.884, 20.452], [10.003, 9.889, 20.187], [9.459, 6.251, 18.751], [9.413, 4.466, 23.846], [5.54, 3.834, 10.847], [3.736, 2.801, 17.448], [3.052, 0.963, 24.032], [10.474, 2.708, 23.142], [1.539, 9.253, 18.476], [6.889, 9.717, 22.489], [8.435, 4.345, 22.098], [2.525, 6.18, 22.214], [8.195, 9.711, 24.212], [10.474, 6.213, 23.145], [10.473, 9.711, 23.154], [5.999, 7.967, 23.113], [0.686, 4.461, 24.918], [3.998, 4.462, 22.191], [3.901, 0.954, 22.162], [4.656, 8.976, 15.993], [8.998, 4.555, 20.104], [2.026, 6.104, 16.19], [0.468, 4.711, 20.453], [9.411, 7.966, 23.854], [8.944, 7.919, 19.992], [3.054, 4.467, 24.03], [2.414, 0.924, 20.49], [2.452, 2.778, 22.221], [2.478, 9.639, 22.266], [7.927, 0.926, 18.324], [7.417, 2.76, 20.351], [6.195, 9.911, 18.606], [4.898, 9.738, 21.615], [0.686, 0.966, 24.928], [8.811, 0.934, 20.153], [3.009, 7.954, 20.402], [0.466, 4.723, 16.652], [3.033, 4.404, 20.312], [1.725, 2.712, 24.079], [0.685, 7.96, 24.926], [6.912, 6.094, 16.736], [1.534, 9.454, 20.37], [0.408, 7.6, 20.514], [10.14, 2.405, 19.974], [2.474, 6.165, 18.225], [0.115, 9.559, 13.474], [3.538, 2.344, 12.491], [2.832, 2.235, 15.768], [1.96, 2.651, 18.266], [8.154, 2.749, 15.815], [8.385, 3.974, 18.22], [6.18, 3.219, 12.992], [8.932, 1.71, 15.74], [1.628, 5.293, 14.223], [2.938, 9.867, 16.448], [3.536, 3.731, 14.084], [8.624, 7.183, 15.877], [0.756, 2.221, 16.346], [8.632, 3.888, 15.497], [0.525, 0.097, 13.753], [8.536, 9.92, 16.56], [5.145, 1.349, 18.353], [6.567, 7.868, 15.383], [5.846, 3.532, 11.914], [4.727, 6.147, 17.79], [6.34, 10.114, 16.602], [7.313, 7.069, 15.971]]}, "structure_after_r2SCAN": {"cell_angstrom": [10.5, 10.5, 30.0], "elements": "O O Si O Si Si Si O O O O Si O O O O O O O Si O Si O Si O Si Si O O Si O Si O O O O O Si O O Si O Si Si O O Si O O O O Si Si O O O Si O Si O O O O O O O O Si O Si Si O O O O O Hf O O Hf Hf Hf O O Hf O O O O O Hf O O Hf Hf Hf Hf O O O O O Hf O Hf O O O Hf O O O O O O O Hf Hf Hf Hf Hf O Hf Hf O O O O O O Hf O O Hf O O O Hf O O Hf O O O O O O O C O O O O O Y O Y O C Y O O C Y O C", "tags": "1010111001001001011010101001001001000011101110100000010011100111011000101121211111112112222112121211112112212112222211111121211111112111122111111111111111111111111111", "positions_angstrom": [[3.634, 1.397, 9.93], [4.858, 1.587, 7.541], [5.057, 6.971, 9.397], [4.294, 5.002, 6.619], [0.137, 2.436, 11.485], [2.959, 1.213, 11.403], [0.727, 9.23, 16.881], [9.667, 4.363, 6.024], [8.791, 8.791, 8.167], [1.346, 1.449, 11.152], [9.619, 6.216, 7.687], [8.195, 3.984, 6.644], [4.357, 6.256, 10.652], [8.882, 0.385, 5.072], [7.023, 5.058, 6.288], [10.076, 3.318, 10.235], [2.601, 3.229, 5.808], [3.283, 10.16, 11.739], [7.64, 2.42, 10.38], [2.325, 1.642, 5.909], [3.222, 7.682, 12.511], [7.65, 1.052, 5.918], [3.985, 9.551, 14.196], [9.894, 7.629, 8.423], [5.593, 8.821, 12.351], [5.708, 5.776, 6.876], [1.197, 8.036, 6.148], [9.849, 5.99, 12.331], [0.794, 8.129, 7.745], [0.125, 5.529, 6.593], [6.004, 8.228, 9.856], [8.999, 10.402, 8.173], [2.305, 1.253, 7.512], [0.355, 7.745, 16.309], [0.942, 1.291, 5.166], [7.701, 0.554, 7.47], [5.988, 5.991, 8.464], [3.509, 1.893, 8.418], [7.349, 10.257, 11.18], [7.853, 7.606, 11.597], [3.431, 6.159, 11.997], [0.524, 9.231, 5.295], [6.722, 8.731, 11.223], [4.017, 9.076, 12.683], [0.584, 3.544, 12.626], [8.339, 3.732, 8.241], [0.722, 5.216, 12.668], [3.242, 3.494, 8.428], [4.696, 9.592, 6.984], [5.389, 7.23, 6.214], [7.774, 2.646, 5.865], [4.857, 0.524, 6.283], [4.173, 8.086, 6.892], [8.216, 5.159, 10.48], [3.883, 7.493, 8.386], [3.593, 0.827, 5.3], [8.531, 3.696, 9.825], [-0.506, 10.287, 16.555], [8.936, 6.506, 11.079], [1.544, 5.079, 7.253], [6.196, 0.616, 5.385], [9.381, 1.479, 11.989], [3.996, 5.176, 13.119], [9.897, 7.261, 10.004], [0.556, 6.672, 5.527], [9.268, 0.463, 9.638], [1.898, 5.632, 11.64], [10.387, 0.167, 5.652], [2.803, 8.039, 6.031], [2.924, 4.26, 7.023], [8.32, 1.0, 10.831], [10.269, 0.291, 7.263], [4.041, 2.504, 21.687], [7.498, 0.84, 22.175], [5.115, 4.295, 23.142], [4.32, 8.244, 18.142], [0.84, 6.042, 24.118], [4.117, 6.037, 21.62], [4.482, 3.881, 18.32], [1.098, 6.042, 20.141], [5.934, 2.549, 18.409], [8.447, 5.174, 17.034], [6.307, 2.507, 16.287], [7.554, 7.933, 22.099], [8.525, 0.793, 23.896], [3.161, 7.021, 16.01], [7.238, 8.558, 18.34], [5.113, 0.795, 23.149], [7.311, 2.543, 24.243], [2.17, 7.793, 24.08], [6.003, 6.048, 22.523], [0.357, 0.901, 14.122], [2.92, 4.452, 16.374], [0.84, 9.539, 24.122], [3.12, 7.784, 22.263], [6.004, 2.544, 22.524], [0.758, 2.683, 20.312], [7.309, 6.037, 24.239], [6.897, 6.042, 20.604], [6.382, 9.728, 20.49], [9.178, 9.725, 20.201], [8.626, 6.062, 18.79], [8.527, 4.293, 23.884], [5.371, 3.722, 11.015], [2.896, 2.702, 17.499], [2.166, 0.791, 24.07], [9.588, 2.535, 23.18], [0.88, 9.226, 18.473], [6.003, 9.545, 22.527], [7.549, 4.173, 22.143], [1.647, 6.004, 22.244], [7.309, 9.539, 24.249], [9.588, 6.041, 23.183], [9.587, 9.539, 23.192], [5.113, 7.795, 23.15], [-0.2, 4.288, 24.956], [3.118, 4.286, 22.236], [3.018, 0.785, 22.209], [3.9, 8.878, 16.01], [8.169, 4.376, 20.17], [1.346, 6.003, 16.215], [-0.36, 4.561, 20.461], [8.525, 7.793, 23.892], [8.11, 7.746, 20.022], [2.168, 4.295, 24.068], [1.59, 0.769, 20.528], [1.568, 2.613, 22.262], [1.594, 9.471, 22.302], [7.097, 0.765, 18.376], [6.543, 2.581, 20.386], [5.392, 9.801, 18.628], [4.022, 9.568, 21.664], [-0.2, 0.793, 24.965], [7.959, 0.758, 20.201], [2.169, 7.79, 20.44], [-0.201, 4.673, 16.635], [2.193, 4.213, 20.332], [0.839, 2.54, 24.116], [-0.201, 7.788, 24.964], [6.238, 5.873, 16.646], [0.708, 9.296, 20.368], [-0.41, 7.438, 20.454], [9.28, 2.245, 20.096], [1.802, 6.031, 18.254], [-0.534, 9.375, 13.427], [3.39, 2.188, 12.586], [2.015, 2.174, 15.798], [1.085, 2.501, 18.275], [7.492, 2.351, 15.854], [7.616, 3.784, 18.286], [6.215, 3.153, 13.106], [8.023, 1.21, 15.607], [1.234, 5.345, 14.206], [2.149, 9.742, 16.31], [2.928, 3.612, 14.1], [8.013, 6.956, 15.916], [-0.087, 2.052, 16.305], [8.307, 3.363, 15.728], [-0.098, -0.113, 13.762], [7.691, 9.566, 16.47], [4.304, 1.233, 18.338], [6.021, 7.816, 15.522], [5.772, 3.444, 12.063], [4.036, 6.008, 17.764], [5.552, 10.012, 16.642], [6.701, 6.892, 15.998]]}, "run_times": ["melt and quench of 2 cells with the learned potential PET-MAD, 64 runs (166 atoms): 2,106 to 6,745 s each on 4 vCPUs (AMD EPYC, Intel Xeon).", "r²SCAN relaxation, 125 runs (166 atoms): 161 to 999 s each on 16 vCPUs (AMD EPYC, Intel Xeon).", "HSE06 single point, 4 runs (166 atoms): 435 to 1,223 s each on 16 vCPUs (AMD EPYC, Intel Xeon)."]}